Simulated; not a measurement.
{"material": "amorphous SiO₂/largely crystalline HfO₂ with an oxide layer of 75% Sn and 25% W", "family": "dipole layers between amorphous silica and largely crystalline hafnia", "design": {"dopant": "Sn", "codopant": "W", "share": 25}, "added_cations_1e14_per_cm2": {"Sn": 5.44, "W": 1.81}, "method": "Learned potentials made this structure. NEP89 quenched the two films, and PET-MAD relaxed them, and then, with every mass set to 25 u, melted the middle of the stack at 5000 K, held it at 3200 K for 4.5 ps, cooled it to 1400 K in 9 ps and then to 100 K, and relaxed it. r²SCAN at 500 eV (PAW, Γ point, dipole correction) then relaxed it for up to 12 steps, towards 0.12 eV/Å. Atoms tagged 0 stayed where the potentials put them, and those tagged 2 moved as one body. The undoped stacks' and crystalline oxides' values were calculated beforehand in the DFT code, with the same PAW files. A threshold shift is the vacuum step of a blank, which is the same stack with a layer of HfO₂, less this stack's.", "check_against_measurements": "This method missed its check: for six elements, differences between mean shifts were 0.32 V off, where 0.25 was allowed and predicting no change gives 0.44. That supports a large change's direction, and not its size. The other quantities are unchecked. No measured shift was compared for Sn. No measured shift was compared for W.", "limits": "There is no silicon channel, gate metal or fixed charge, and the layer was put at the interface by hand. The potentials have no explicit long-range electrostatics. PET-MAD's energies favour large dipoles more than r²SCAN's do, so it probably exaggerates differences between layers. The slab's free faces can set its gap. The melt's height is fixed by an assumed volume for each oxide, which the added thickness mostly repeats.", "note": "This is one small glass. Its step scatters from glass to glass by 0.6 to 1.2 V, depending on the layer, so only the mean of many is a prediction. A state's shares are as the DFT code divides it among the atoms, and another division would give other shares.", "zero_of_the_shifts": "The blank only adds HfO₂ to HfO₂, which should shift nothing, yet its vacuum step lies 0.26 ± 0.05 V from that of the stack with no layer, for an unknown cause. So the zero of these shifts is unsure by about that much, and those from the blank were mostly more negative than the measured ones. This layer's mean shift is negative from the blank and positive from the stack with no layer, so the calculation doesn't show which way it moves a threshold.", "threshold_shift_of_all_cells_V": {"mean": -0.111, "standard_error": 0.076, "cells": 116, "mean_from_the_stack_with_no_layer": 0.153}, "r2SCAN": {"vacuum_step_hafnia_less_silica_eV": -2.411, "slab_gap_eV": 0.697, "highest_filled_state_shares": {"Si": 0.03, "O": 0.97, "Hf": 0.0, "Sn": 0.0, "W": 0.0}, "lowest_empty_state_shares": {"Si": 0.0, "O": 0.48, "Hf": 0.03, "Sn": 0.48, "W": 0.01}, "threshold_shift_V": 0.57, "largest_force_left_eV_per_angstrom": 1.142, "dopants": {"Sn": {"effective_coordination_number": 5.1, "oxygen_bond_angstrom": 2.055, "share_of_its_oxygens_on_Si": 0.41, "share_of_its_oxygens_on_Hf": 0.48}, "W": {"effective_coordination_number": 3.83, "oxygen_bond_angstrom": 1.8, "share_of_its_oxygens_on_Si": 0.12, "share_of_its_oxygens_on_Hf": 0.38}}, "Si_O_Si_bridges": 40, "oxygens_on_one_Si": 16, "O_O_bonds": 0}, "structure_from_the_learned_potentials": {"cell_angstrom": [10.5, 10.5, 30.0], "elements": "Si O O O O Si Si O O O Si O Si O O Si Si O Si Si O O O O O O O Si O O Si O O O O O O O Si O Si Si O O Si O Si O O O O Si O O O O Si O O O Si O O Si O O Si O O Si Si Si O O O O Hf O O Hf Hf O O O O O Hf O O O O O Hf O O O Hf O O O O O O Hf O O Hf Hf Hf O O O O O Hf O O Hf Hf Hf O O Hf O O Hf O O O O Hf Hf O O Hf O Hf O Hf Hf O Hf Hf O O Sn O O W O Sn O W O O Sn O O O O O O Sn O Sn O O O Sn O", "tags": "11111010010010001101010101001101001111001001101010010010000111100101101111211121121112111212112221221111212212122111111222222121212211222212222211111111111111111111111111", "positions_angstrom": [[3.783, 4.14, 20.04], [2.321, 2.895, 16.619], [2.972, 8.573, 10.928], [7.248, 0.986, 12.172], [4.422, 2.041, 18.491], [1.683, 9.349, 6.034], [9.432, 6.26, 9.706], [3.358, 4.165, 8.63], [4.925, 0.256, 5.792], [8.932, 6.962, 11.057], [9.61, 0.079, 6.218], [5.833, 0.377, 8.258], [3.604, 2.005, 11.515], [0.012, 7.313, 8.91], [5.95, 8.423, 5.462], [5.747, 9.278, 8.528], [8.773, 3.026, 9.863], [10.198, 2.82, 13.162], [7.364, 8.308, 6.306], [6.717, 2.489, 12.021], [2.105, 6.207, 7.877], [7.437, 3.378, 13.182], [8.967, 1.576, 6.04], [5.592, 6.17, 15.189], [4.511, 8.769, 7.583], [5.418, 8.686, 9.984], [7.072, 8.589, 7.89], [4.584, 9.181, 5.989], [7.365, 3.132, 10.666], [3.146, 0.488, 11.9], [1.116, 0.447, 8.339], [2.459, 3.02, 12.009], [8.209, 4.13, 6.73], [3.106, 8.949, 5.311], [0.673, 8.894, 17.411], [6.463, 9.147, 12.893], [9.545, 4.576, 9.952], [5.088, 2.476, 12.045], [8.014, 2.541, 6.962], [8.266, 6.064, 8.631], [8.999, 6.633, 12.658], [0.682, 6.831, 7.506], [0.907, 7.991, 6.427], [0.882, 9.587, 12.14], [7.465, 10.324, 13.278], [1.533, 2.036, 8.324], [10.438, 9.182, 13.371], [8.243, 2.182, 8.534], [1.532, 5.111, 10.333], [2.145, 10.183, 7.346], [6.48, 2.259, 6.555], [2.13, 9.907, 11.203], [10.131, 0.107, 7.776], [10.202, 5.732, 6.85], [2.633, 0.382, 16.241], [7.892, 6.78, 6.137], [8.597, 5.654, 7.081], [3.987, 2.076, 7.364], [8.492, 9.428, 5.899], [9.552, 5.077, 12.665], [8.975, 3.781, 13.589], [3.858, 6.447, 9.771], [10.052, 2.28, 10.502], [5.31, 1.259, 6.996], [0.48, 10.253, 5.34], [3.678, 1.944, 9.899], [3.064, 2.584, 8.562], [1.442, 10.422, 9.819], [3.522, 8.303, 14.39], [2.675, 5.5, 9.197], [4.313, 7.688, 10.726], [6.535, 10.034, 16.043], [4.096, 8.051, 20.979], [8.783, 4.25, 15.12], [1.995, 9.337, 22.875], [9.196, 8.244, 18.932], [7.438, 9.437, 19.226], [4.849, 2.863, 15.763], [8.994, 9.337, 22.874], [2.271, 8.789, 15.778], [2.075, 7.099, 20.565], [3.745, 9.011, 24.688], [1.164, 6.319, 18.964], [6.029, 7.767, 18.667], [0.366, 0.305, 21.081], [1.991, 1.364, 22.674], [4.07, 8.935, 19.094], [0.166, 5.456, 21.095], [3.569, 5.423, 21.077], [5.494, 4.085, 22.874], [0.4, 4.669, 17.19], [8.995, 4.089, 22.877], [5.504, 6.689, 20.475], [9.027, 9.933, 13.218], [3.744, 1.318, 24.628], [0.243, 6.57, 24.638], [3.746, 10.45, 23.157], [9.057, 3.222, 18.977], [7.244, 6.569, 24.633], [1.995, 4.089, 22.872], [3.792, 8.392, 17.143], [7.255, 0.276, 21.03], [5.169, 0.345, 16.482], [5.402, 1.336, 20.5], [0.247, 3.759, 24.687], [5.561, 10.293, 19.211], [5.494, 7.865, 24.264], [0.243, 10.452, 23.158], [10.334, 7.025, 17.45], [7.243, 3.759, 24.689], [1.757, 4.608, 14.464], [0.243, 9.013, 24.687], [8.992, 1.365, 22.677], [3.623, 0.296, 20.939], [0.287, 9.604, 19.36], [9.065, 0.305, 19.196], [9.086, 5.723, 18.929], [8.935, 1.748, 20.508], [9.048, 6.936, 20.596], [8.994, 7.865, 24.264], [8.995, 6.616, 22.68], [3.746, 6.569, 24.636], [5.494, 2.614, 24.263], [5.492, 1.364, 22.677], [0.244, 1.319, 24.63], [1.99, 1.687, 20.522], [7.242, 9.01, 24.688], [0.242, 8.084, 20.903], [5.492, 6.612, 22.68], [7.282, 7.971, 20.761], [8.994, 2.614, 24.263], [1.993, 7.866, 24.268], [6.986, 2.63, 20.149], [7.307, 5.418, 20.886], [0.245, 5.204, 23.165], [5.495, 9.336, 22.872], [3.745, 5.203, 23.162], [7.245, 1.318, 24.634], [0.274, 4.404, 19.342], [7.245, 5.201, 23.162], [1.993, 6.616, 22.683], [1.994, 2.614, 24.26], [7.246, 10.452, 23.16], [3.744, 3.76, 24.688], [6.689, 5.25, 17.346], [4.979, 6.666, 17.156], [10.125, 7.578, 13.292], [3.901, 6.765, 19.005], [3.996, 1.769, 16.752], [7.631, 6.588, 13.527], [5.378, 7.798, 13.846], [3.927, 2.8, 20.95], [1.933, 4.875, 16.14], [4.889, 7.05, 12.076], [8.873, 6.979, 16.209], [7.35, 4.354, 19.066], [2.168, 8.883, 19.574], [0.26, 2.796, 20.703], [3.609, 5.232, 16.692], [5.223, 4.656, 19.441], [1.482, 6.775, 16.113], [6.148, 8.522, 15.625], [7.557, 5.768, 15.47], [2.32, 3.762, 19.396], [0.663, 3.643, 11.523], [7.167, 0.365, 14.793], [7.488, 9.962, 17.308], [0.7, 9.494, 14.734], [0.739, 1.3, 16.655], [1.39, 0.9, 18.77]]}, "structure_after_r2SCAN": {"cell_angstrom": [10.5, 10.5, 30.0], "elements": "Si O O O O Si Si O O O Si O Si O O Si Si O Si Si O O O O O O O Si O O Si O O O O O O O Si O Si Si O O Si O Si O O O O Si O O O O Si O O O Si O O Si O O Si O O Si Si Si O O O O Hf O O Hf Hf O O O O O Hf O O O O O Hf O O O Hf O O O O O O Hf O O Hf Hf Hf O O O O O Hf O O Hf Hf Hf O O Hf O O Hf O O O O Hf Hf O O Hf O Hf O Hf Hf O Hf Hf O O Sn O O W O Sn O W O O Sn O O O O O O Sn O Sn O O O Sn O", "tags": "11111010010010001101010101001101001111001001101010010010000111100101101111211121121112111212112221221111212212122111111222222121212211222212222211111111111111111111111111", "positions_angstrom": [[3.938, 4.807, 20.036], [2.506, 3.021, 16.582], [3.022, 8.561, 10.992], [7.374, 1.147, 12.141], [4.663, 2.58, 18.377], [1.683, 9.349, 6.034], [9.43, 6.282, 9.693], [3.358, 4.165, 8.63], [4.925, 0.256, 5.792], [8.939, 7.041, 11.032], [9.61, 0.079, 6.218], [5.833, 0.377, 8.258], [3.66, 2.041, 11.515], [0.012, 7.313, 8.91], [5.95, 8.423, 5.462], [5.747, 9.278, 8.528], [8.777, 3.054, 9.84], [10.236, 2.98, 13.175], [7.364, 8.308, 6.306], [6.763, 2.623, 12.001], [2.105, 6.207, 7.877], [7.475, 3.523, 13.169], [8.967, 1.576, 6.04], [5.73, 6.399, 15.196], [4.511, 8.769, 7.583], [5.43, 8.696, 9.991], [7.072, 8.589, 7.89], [4.584, 9.181, 5.989], [7.374, 3.251, 10.637], [3.264, 0.5, 11.886], [1.116, 0.447, 8.339], [2.471, 2.998, 12.046], [8.209, 4.13, 6.73], [3.106, 8.949, 5.311], [0.642, 9.959, 17.352], [6.57, 9.318, 12.837], [9.575, 4.602, 9.975], [5.136, 2.532, 12.061], [8.014, 2.541, 6.962], [8.266, 6.064, 8.631], [9.072, 6.792, 12.628], [0.682, 6.831, 7.506], [0.907, 7.991, 6.427], [0.976, 9.715, 12.128], [7.591, 10.479, 13.216], [1.533, 2.036, 8.324], [10.542, 9.308, 13.341], [8.243, 2.182, 8.534], [1.564, 5.11, 10.358], [2.145, 10.183, 7.346], [6.48, 2.259, 6.555], [2.233, 9.942, 11.174], [10.131, 0.107, 7.776], [10.202, 5.732, 6.85], [2.986, 0.629, 16.027], [7.892, 6.78, 6.137], [8.597, 5.654, 7.081], [3.987, 2.076, 7.364], [8.492, 9.428, 5.899], [9.557, 5.245, 12.712], [9.004, 3.942, 13.578], [3.86, 6.445, 9.779], [10.036, 2.281, 10.506], [5.31, 1.259, 6.996], [0.48, 10.253, 5.34], [3.702, 1.984, 9.909], [3.064, 2.584, 8.562], [1.516, 10.433, 9.811], [3.811, 8.459, 14.241], [2.675, 5.5, 9.197], [4.352, 7.675, 10.71], [6.7, 10.274, 16.036], [4.23, 8.723, 20.947], [8.82, 4.413, 15.132], [2.143, 10.003, 22.9], [9.375, 8.885, 18.968], [7.554, 10.048, 19.255], [5.163, 3.359, 15.705], [9.142, 10.003, 22.898], [2.602, 9.085, 15.509], [2.172, 7.641, 20.524], [3.894, 9.677, 24.712], [1.183, 6.974, 18.818], [6.12, 8.289, 18.657], [0.495, 0.997, 21.113], [2.139, 2.03, 22.698], [4.165, 9.455, 19.037], [0.405, 6.14, 21.064], [3.702, 6.044, 21.109], [5.642, 4.751, 22.898], [0.634, 4.853, 17.222], [9.143, 4.755, 22.901], [5.618, 7.324, 20.519], [9.136, 10.058, 13.22], [3.892, 1.984, 24.652], [0.392, 7.236, 24.663], [3.894, 11.116, 23.182], [9.154, 3.85, 19.036], [7.393, 7.235, 24.658], [2.144, 4.755, 22.896], [3.89, 8.791, 17.073], [7.395, 0.909, 21.036], [5.42, 0.732, 16.488], [5.55, 1.907, 20.52], [0.395, 4.425, 24.711], [5.675, 10.831, 19.235], [5.642, 8.53, 24.288], [0.392, 11.118, 23.182], [10.335, 7.834, 17.483], [7.391, 4.425, 24.713], [1.964, 5.0, 14.614], [0.392, 9.678, 24.711], [9.14, 2.031, 22.701], [3.721, 0.97, 20.938], [0.4, 10.246, 19.564], [9.186, 0.937, 19.215], [9.212, 6.353, 18.918], [9.057, 2.376, 20.547], [9.197, 7.545, 20.636], [9.142, 8.531, 24.289], [9.144, 7.282, 22.704], [3.894, 7.235, 24.66], [5.642, 3.279, 24.288], [5.64, 2.03, 22.702], [0.392, 1.985, 24.654], [2.189, 2.422, 20.622], [7.391, 9.676, 24.712], [0.383, 8.726, 20.965], [5.64, 7.278, 22.704], [7.437, 8.6, 20.738], [9.143, 3.28, 24.287], [2.142, 8.532, 24.292], [7.094, 3.25, 20.186], [7.476, 6.057, 20.919], [0.393, 5.87, 23.189], [5.644, 10.001, 22.896], [3.894, 5.868, 23.187], [7.393, 1.984, 24.659], [0.378, 5.004, 19.314], [7.393, 5.867, 23.186], [2.141, 7.282, 22.707], [2.143, 3.28, 24.284], [7.394, 11.118, 23.185], [3.892, 4.426, 24.712], [6.844, 5.762, 17.384], [5.207, 7.19, 17.087], [10.23, 7.708, 13.258], [3.942, 7.331, 19.066], [4.334, 2.226, 16.651], [7.719, 6.856, 13.563], [5.662, 7.838, 13.701], [4.119, 3.442, 20.899], [2.038, 5.504, 16.242], [5.018, 7.043, 12.035], [9.049, 7.252, 16.192], [7.475, 4.973, 19.149], [2.235, 9.418, 19.434], [0.403, 3.441, 20.695], [3.733, 5.701, 16.849], [5.389, 5.318, 19.477], [1.532, 7.312, 16.166], [6.235, 8.741, 15.706], [7.714, 5.99, 15.492], [2.478, 4.417, 19.41], [0.698, 3.618, 11.455], [7.282, 0.512, 14.726], [7.695, 10.275, 17.275], [0.851, 9.639, 14.697], [1.388, 1.357, 16.871], [1.588, 1.511, 18.835]]}, "run_times": ["melt and quench of 2 cells with the learned potential PET-MAD, 64 runs (170 atoms): 2,104 to 5,144 s each on 4 vCPUs (AMD EPYC, Intel Xeon).", "r²SCAN relaxation, 128 runs (170 atoms): 124 to 938 s each on 16 vCPUs (AMD EPYC, Intel Xeon).", "HSE06 single point, 3 runs (170 atoms): 432 to 1,078 s each on 16 vCPUs (AMD EPYC, Intel Xeon)."]}